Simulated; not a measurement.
{"formula": "YCu2O4", "space_group": "C2/c", "property": "surface energy and band edges", "of": {"face": "(1 1 1)", "terminations": ["Cu, with O at 0.66 Å beneath it as cut", "O, with O at 0.16 Å and YO at 0.29 Å beneath it as cut"]}, "method": {"name": "r²SCAN on a slab, with HSE06 for the band edges that are marked so", "program": "dft", "known_error": "Magnets with a gap are untested, and on ten faces of other crystals ionisation energies were on average 0.8 eV too low in r²SCAN and 0.4 eV off in HSE06, and up to 1.7 and 1.1 too low."}, "notes": ["The slab was started in the crystal's magnetic order, and no other was tried at the face.", "The band edges are the crystal's own, and leave out the face's states in the gap, which either side may hold.", "The moments are sizes, for each element's outermost atoms, however deep those lie. Each is within a sphere whose radius is about 0.4 of its atom's shortest bond, so a change in that bond at the face changes the value by that alone.", "The cut breaks 9.8 Y–O (2.37 to 2.40 Å) and 6.5 Cu–O (1.91 to 1.94 Å) bonds per nm², for the two new faces together.", "The slab's two sides differ, so its energy and stress are their means, and any pair of numbers is in the order of the terminations.", "The slab's atoms weren't shaken in DFT, so any distortion that orders the orbitals at the face may have been missed. In our tests with a U on six faces whose ions have a choice of orbitals, shaking lowered two surface energies, by 12 and 23%.", "The slab is bare and stoichiometric. A learned potential (PET-OMat) chose its cut and starting positions, from which r²SCAN relaxed it, with its middle held. A reconstruction may have been missed.", "The remaining notes are on the crystal's structure and ground state.", "r²SCAN can choose the wrong magnetic order, or give one to a crystal that really has none."], "caution": "The crystal's structure or ground state is in some doubt; see the notes after the results.", "values": {"mean_surface_energy_J_per_m2": 1.32, "ionisation_energy_eV": [4.83, 5.32], "electron_affinity_eV": [4.43, 4.91], "ionisation_energy_hse06_eV": [5.95, 6.28], "electron_affinity_hse06_eV": [4.1, 4.43], "filled_surface_states_above_valence_top_eV": 0.25, "mean_tensile_surface_stress_averaged_over_directions_N_per_m": 1.6, "outer_atoms_move_out_from_slab_middle_A": [{"Cu": -0.47}, {"O": -0.13}], "moment_within_spheres_of_topmost_atoms_μB": [{"Cu": 0.22}, {"Cu": {"least": 0.01, "greatest": 0.55}}], "their_moment_within_spheres_in_the_crystal_μB": [{"Cu": 0.57}, {"Cu": {"least": 0.02, "greatest": 0.57}}]}, "structure": {"cell": {"a": 7.843, "b": 9.561, "c": 5.599, "beta": 133.68}, "sites": [["Y", "4e", 0, 0.3752, 0.25], ["Cu", "4a", 0, 0, 0], ["Cu", "4c", 0.25, 0.25, 0], ["O", "8f", 0.154, 0.1786, 0.1954], ["O", "8f", 0.2106, 0.425, 0.0995]], "relaxed_in": "r²SCAN", "starting_structure": "a calculated one from the Materials Project", "slab": {"atoms": 112, "thickness_A": 19.8, "surface_cell": {"a": 6.18, "b": 10.0, "gamma": 97.1}}}, "ground_state": {"method": "r²SCAN", "program": "dft", "energy_above_hull_meV_per_atom": 0, "magnetic_order": "antiferromagnetic"}, "notes_on_the_results": {"notes": ["Another cut of this face gives 1.38 J/m², as the mean of its two sides.", "The remaining notes are on the crystal's structure and ground state.", "Without a U, the gap in r²SCAN of a compound with moments on an open d shell can be several times too narrow."]}, "run_times": {"this_property": ["The learned potential PET-OMat, first guess at the structure, which DFT may not use (14 atoms): 9 s on 4 vCPUs (AMD EPYC).", "The learned potential PET-OMat, screening and relaxations of candidate slabs, 3 runs (at most 96 atoms): from 1.9 min (1 face) to 6.8 min (13 faces) on 16 vCPUs (AMD EPYC), summing to 11 min.", "r²SCAN single point, 23 runs (spin-polarised): from 15 s (14 atoms, 210 k-points) to 14 min (70 atoms, 90 k-points, cell with vacuum) on 16 vCPUs (AMD EPYC), summing to 95 min.", "r²SCAN single point (140 atoms, 54 k-points, spin-polarised, cell with vacuum): 11 min on 32 vCPUs (AMD EPYC).", "r²SCAN relaxation in a fixed cell, 9 runs (spin-polarised, cell with vacuum): from 1.8 min (42 atoms, 16 k-points, 6 steps) to 8.3 min (70 atoms, 42 k-points, 6 steps) on 16 vCPUs (AMD EPYC), summing to 45 min.", "r²SCAN relaxation in a fixed cell (140 atoms, 24 k-points, spin-polarised, cell with vacuum, 4 steps): 5.3 min on 32 vCPUs (AMD EPYC).", "r²SCAN single point with band energies, 4 runs (spin-polarised): from 11 s (14 atoms, 128 k-points, bands at 1 k-point) to 12 min (70 atoms, 90 k-points, bands at 29 k-points, cell with vacuum) on 16 vCPUs (AMD EPYC), summing to 28 min.", "r²SCAN single point with band energies (14 atoms, 48 k-points, bands at 1 k-point, spin-polarised): 17 s on 4 vCPUs (AMD EPYC).", "r²SCAN single point with band energies (140 atoms, 54 k-points, bands at 17 k-points, spin-polarised, cell with vacuum): 17 min on 32 vCPUs (Intel Xeon).", "HSE06 single point with band energies (14 atoms, 48 k-points, bands at 4 k-points, spin-polarised): 49 s on 16 vCPUs (AMD EPYC).", "HSE06 single point, 2 runs (70 atoms, 6 k-points, spin-polarised, cell with vacuum): 95 to 99 min each on 32 vCPUs (AMD EPYC).", "HSE06 single point (42 atoms, 16 k-points, spin-polarised, cell with vacuum): 2.5 h on 16 vCPUs (AMD EPYC).", "HSE06 single point, with its SCF unconverged (84 atoms, 12 k-points, spin-polarised, cell with vacuum): 27 min on 32 vCPUs (AMD EPYC).", "HSE06 single point, unfinished (84 atoms, 12 k-points, spin-polarised, cell with vacuum): 10 h on 32 vCPUs (AMD EPYC).", "Together these used 543 vCPU-hours.", "These runs were for 5 cuts of its faces together."]}}